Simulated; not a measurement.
{"formula": "ZnIn2O4", "space_group": "Fd-3m", "property": "electric field gradients and quadrupole couplings", "method": {"name": "r²SCAN", "program": "dft", "known_error": "In our tests on 74 crystals, 83 quadrupole couplings of various elements lay typically 10% from the measured ones, and within 25% four times in five, though small ones can be far off."}, "notes": ["The gradients are for atoms at rest. Vzz is the tensor's principal value of largest size. A coupling is the size of eQVzz/h, for the isotope's tabulated quadrupole moment Q (Stone, IAEA, INDC(NDS)-0833, 2021).", "Spin–orbit coupling is left out, which can move the gradients at and beside In. In our tests it moved some heavy elements' by next to nothing, and Bi's in Bi₂Se₃ by over half.", "The remaining notes are on the crystal's structure and ground state.", "The gap of an oxide of Zn, Cd, In or tetravalent Sn in r²SCAN is often half the real one."], "caution": "The crystal's structure or ground state is in some doubt; see the notes after the results.", "structure": {"origin_choice": 2, "cell": {"a": 8.925}, "sites": [["Zn", "8a", 0.125, 0.125, 0.125], ["In", "16d", 0.5, 0.5, 0.5], ["O", "32e", 0.256, 0.256, 0.256]], "relaxed_in": "r²SCAN", "starting_structure": "a calculated one from the Materials Project"}, "values": {"sites": {"Zn": {"Vzz_1e21_V_per_m2": 0.0}, "In": {"Vzz_1e21_V_per_m2": -1.07, "asymmetry": 0.0, "Vzz_axis": "along ⟨111⟩", "isotope": "115In", "quadrupole_coupling_size_MHz": 19.9, "highest_NQR_line_MHz": 3.32}, "O": {"Vzz_1e21_V_per_m2": 3.53, "asymmetry": 0.0, "isotope": "17O", "quadrupole_coupling_size_MHz": 2.18, "highest_NQR_line_MHz": 0.655}}}, "ground_state": {"method": "r²SCAN", "program": "dft", "energy_above_hull_meV_per_atom": 33, "magnetic_order": "none"}, "notes_on_the_results": {"notes": ["Among the atoms of In, Vzz lies along 4 different directions.", "By Löwdin's projections, In's p orbital along the axis of Vzz holds 0.39 electrons, and the two across it 0.41 each on average. These counts move charge from anions to cations, so they compare only between sites with like neighbours, and to about 0.03 electron. In our tests an imbalance of under 0.2 electron followed the gradient poorly.", "The remaining notes are on the crystal's structure and ground state.", "Learned potentials relaxed some other structures of this formula and put them higher, and DFT didn't calculate them, so one may still be lower."]}, "run_times": {"this_property": ["r²SCAN single point with electric field gradients (14 atoms, 6×6×6 k-mesh): 4 s on 4 vCPUs (AMD EPYC).", "r²SCAN single point (14 atoms, 6×6×6 k-mesh): 6 s on 4 vCPUs (AMD EPYC).", "Together these used 40 vCPU-seconds."]}}